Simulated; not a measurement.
{"formula": "Sc2SbS", "space_group": "Pnma", "property": "barrier to an atom's migration", "of": {"atom": "S", "mechanism": "interstitial", "path": "the easiest"}, "method": {"name": "r²SCAN in a supercell, on paths from nudged elastic bands in the learned potential PET-MAD", "program": "The DFT code, with UPET 0.3.1 and ASE 3.30 for the paths", "known_error": ""}, "notes": ["The barrier is the least energy, above the lowest form of one isolated interstitial, at which the hops that were found join into an endless path. The energy to make the interstitial, its binding to other defects, and zero-point motion are left out.", "The supercell has 64 atoms and repeats every 10.4 Å, with the crystal's lattice held. The interstitial is neutral, since the crystal is a metal.", "The potential's own figures and the hops' lengths come from structures that the learned potential PET-MAD relaxed and DFT didn't. The potential was trained on r²SCAN.", "The search follows a limited number of forms and hops, and can miss a lower path.", "Fixed settings of the search for hops, unless a run says otherwise: BFGS relaxes the defect's forms to 0.015 eV/Å or for 150 steps, whichever comes first. Each hop is first relaxed halfway along, in up to 5 of the roomiest ways past the atoms in between. Only hops that may bear on a barrier, and a few more, get a band, by one of those ways. Another way gets one only if its middle lies below that band's top, so a lower way can be missed. A band starts with 5 to 9 images between its ends, and has springs of 1 eV/Å² and the improved tangent. FIRE moves it to 0.3 eV/Å or for 25 steps, and then, with its top image climbing and looser limits for the others, to 0.04 eV/Å or for 80 steps. A band that passes a resting place is split there. A top image that hasn't settled is then moved on its own, by BFGS. A hop is given up if its ends relax to other places, if over 0.12 eV/Å is left on its top image, or if an atom jumps over 2.2 Å between images. In a larger cell BFGS relaxes each form and saddle to 0.01 eV/Å or for 110 steps, with a saddle kept from moving along its unstable mode, or along its band if none is found. It counts as lost there if its fastest atom's distance to one of its 4 nearest neighbours changes by over 0.3 Å. Any band still running 120 minutes into the search is stopped, and so is any relaxation at 180 minutes.", "Fixed settings of the denser bands in PET-MAD: up to 12 hops that still have no saddle, and may decide the easiest path or the barrier that was asked for, get such bands from two starts, and keep the lower. Those have 7 to 35 images between their ends, whatever number the run has set, and springs of 5 eV/Å². FIRE moves them whole for up to 250 steps, and only then do their top images climb, by BFGS. They are given up 220 minutes into the search, and in this potential the search's other two limits on time are 180 minutes longer than usual.", "Fixed settings of DFT's correction of a hop: it takes up to 10 quasi-Newton steps, which start from the potential's force constants and move no atom over 0.2 Å. They end once the next is predicted to change the energy by under 0.02 eV, or 0.06 after the last that is allowed, and that change is added. A saddle whose first forces reach 0.15 eV/Å (rms) is also tested by a step off it, if any step is left.", "The values leave out spin–orbit coupling."], "caution": "Some of these results are doubtful; see the notes after them.", "values": {"barrier_eV": 0.9, "path_crosses_the_crystal": "along b", "hops_calculated_in_DFT": [{"between": "form A and form A", "atoms_move_by_Å": [2.29, 2.29], "saddle_above_the_lowest_form_eV": 0.9}], "neighbours_of_the_atom_that_moves_farthest": {"at_the_limiting_saddle": "4 Sc at 2.39 to 2.65 Å and 2 Sb at 3.18 Å", "nearest_other_atom_there": "S at 2.71 Å", "nearest_Sc_there_had_they_not_moved": "2.27 to 3.00 Å"}, "by_the_learned_potential_alone": {"barrier_without_size_correction_eV": 0.63, "energies_along_the_limiting_hop_without_size_correction_eV": [0.0, 0.19, 0.51, 0.63, 0.52, 0.21, 0.0], "limiting_hop_bows_by_Å": 0.3}}, "structure": {"cell": {"a": 6.696, "b": 3.995, "c": 13.206}, "sites": [["Sc", "4c", 0.1611, 0.25, 0.2432], ["Sc", "4c", 0.2381, 0.25, 0.5052], ["Sb", "4c", 0.0932, 0.25, 0.8586], ["S", "4c", 0.4185, 0.25, 0.1033]], "relaxed_in": "r²SCAN", "starting_structure": "a calculated one from the Open Quantum Materials Database"}, "ground_state": {"method": "r²SCAN", "program": "dft", "energy_above_hull_meV_per_atom": 0, "magnetic_order": "none"}, "notes_on_the_results": {"notes": ["As the potential relaxes it in this supercell, without DFT, the interstitial can rest in several forms. Form A is at (0.08, 0.25, 0.69), with 5 Sc at 2.49 to 2.58 Å, 1 Sb at 2.78 Å and 2 S at 2.74 Å. Form B, which is 0.41 eV higher, is at (0.08, 0.25, 0.98), with 3 Sc at 2.45 to 2.50 Å and 1 Sb at 2.48 Å. Form C, which is 0.42 eV higher, is at (0.08, 0.75, 0.38), with 5 Sc at 2.52 to 2.64 Å, 1 Sb at 2.69 Å and 3 S at 2.73 to 3.08 Å. Form D, which is 0.42 eV higher, is at (0.07, 0.25, 0.03), with 4 Sc at 2.43 to 2.60 Å, 3 Sb at 2.80 to 2.97 Å and 1 S at 2.79 Å.", "The barrier isn't corrected for the strain between the defect and its periodic copies, which is often worth 0.1 eV. The potential's correction, from a cell of 256 atoms (18.8 Å), wasn't applied, since the potential misses r²SCAN's energy for a form or saddle here by over 0.2 eV. With the larger cell's energies, the potential's own barrier would go from 0.63 to 0.56 eV. No elastic band was run there, and its forms and saddles were only relaxed again, so one of them may have turned into another.", "On the potential's interstitial and saddle, r²SCAN found forces of 0.14 eV/Å (rms). Relaxing them in r²SCAN moved atoms by up to 0.11 Å. That took 1 step for the interstitial and 1 step for the saddle.", "Of 40 candidate hops, the potential has a finished band for 33. The search dropped 2 of the 40 beforehand, for lying over about 5 eV halfway or for sliding to another resting place. With no correction for the cell's size, it has the limiting hop's top at 0.63 eV. The lowest hops that this calculation left to the potential are one from form B to form D, of 0.78 Å, with its top at 0.47 eV; one from form A to form C, of 1.38 Å in the ac plane, at 0.58 eV; one from form A to form A, of 3.73 Å in the ac plane, at 0.96 eV. Those with no finished band include one from form A to form D, of 4.58 Å along c, whose roughly relaxed middle lies at 0.89 eV.", "By the potential alone, on structures that it relaxed and with its size corrections, joining hops into one network in the ab plane takes 0.38 eV more than its own easiest path. The search sought no hop to a further resting place, which the potential alone puts 0.54 eV above the lowest form in the cell of 64 atoms. That is below the potential's own top for that network's highest hop, so a path by way of it might be lower.", "Joining hops into one network in all three directions takes 1.10 eV, by a calculation that rests partly on structures which only the potential relaxed.", "In the supercell the potential has 0.63 eV for the saddle that limits its own easiest path, and on the same structures, with no atom moved, a second potential, PET-OMat, has 0.70 eV."]}, "run_times": {"this_property": ["The learned potential PET-MAD, relaxations and nudged elastic bands for an interstitial's hops, then single points of the smaller cell in PET-OMat (65 atoms, at least 33 paths, minima and saddles relaxed again with 257 atoms): 77 min on 16 vCPUs (AMD EPYC).", "The learned potential PET-MAD, finite-difference Hessian to precondition DFT's steps, 2 runs (65 atoms): 52 s each on 4 vCPUs (AMD EPYC).", "r²SCAN single point, 4 runs (65 atoms, 36 k-points): 55 s to 2.4 min each on 16 vCPUs, summing to 6.7 min.", "Together these used 23 vCPU-hours."]}}